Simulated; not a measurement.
{"formula": "Ba2Nb2O7", "space_group": "Cmc2_1", "property": "Seebeck coefficient against doping and temperature", "of": {"carriers": "holes"}, "method": {"name": "Boltzmann equation at a constant relaxation time, on r²SCAN's bands with spin–orbit coupling", "program": "The DFT code and BoltzTraP2 26.3.1", "known_error": "In our only tests with gaps over 1 eV in r²SCAN, on three oxides and TiCoSb, whose gaps reach 2.2 eV, it fell short of all 14 measured coefficients, typically by a third. Our checks add no k-points between the lines that a note describes, so a value can occasionally be off by several times what they show, above all where many bands cross near an edge, as in a supercell."}, "notes": ["Each mass is that of one parabolic band with as many holes and the same conductivity or Seebeck coefficient.", "While one sign of carrier conducts, the coefficient depends on how the relaxation time changes with energy, and not on its length. The second set of values has scattering in proportion to the density of states, which in doped crystals missed measurements by more, nearly always falling short, and sometimes had the wrong sign.", "The highest power factor is sought among the dopings of 10¹⁷ to 10²¹ per cm³ that give the coefficient the carriers' own sign, and leave the Fermi level within 0.5 eV of the gap.", "Doping only moves the Fermi level in the static crystal's bands, which is crude at 10²¹ per cm³. Phonon drag and polarons are left out, and whether the crystal can be so doped or so heated isn't calculated.", "The remaining notes are on the crystal's structure and ground state.", "In a wide-gap oxide of Ti, V, Nb, Ta, Mo or W, the gap in r²SCAN is typically 0 to 15% below the measured edge of absorption, by our tests."], "caution": "Some of these results are doubtful; see the notes after them.", "structure": {"cell": {"a": 4.018, "b": 27.277, "c": 6.019}, "sites": [["Ba", "4a", 0, 0.0514, 0], ["Ba", "4a", 0, 0.2008, 0.4276], ["Nb", "4a", 0, 0.3364, 0.451], ["Nb", "4a", 0, 0.4389, 0.9934], ["O", "4a", 0, 0.0531, 0.5242], ["O", "4a", 0, 0.1527, 0.9833], ["O", "4a", 0, 0.2873, 0.6632], ["O", "4a", 0, 0.2968, 0.2116], ["O", "4a", 0, 0.3906, 0.7828], ["O", "4a", 0, 0.403, 0.2788], ["O", "4a", 0, 0.4941, 0.7899]], "relaxed_in": "r²SCAN", "starting_structure": "a guess, made by putting other elements into another crystal's structure, and relaxing or resizing it with learned potentials"}, "values": {"net_doping_per_cm3": [1e+18, 1e+19, 1e+20, 1e+21], "seebeck_coefficient_microvolt_per_K": {"300 K": [735, 536, 337, 130], "600 K": [767, 568, 369, 164], "900 K": [786, 587, 388, 185]}, "seebeck_coefficient_with_scattering_by_density_of_states_microvolt_per_K": {"300 K": [773, 574, 375, 169], "600 K": [799, 601, 401, 192], "900 K": [802, 603, 404, 194]}, "seebeck_coefficient_by_axis_microvolt_per_K": {"a": {"300 K": [735, 537, 337, 131], "600 K": [767, 568, 369, 163], "900 K": [784, 585, 386, 182]}, "b": {"300 K": [707, 509, 310, 109], "600 K": [789, 591, 393, 212], "900 K": [917, 719, 522, 342]}, "c": {"300 K": [677, 479, 280, 105], "600 K": [812, 614, 418, 250], "900 K": [926, 728, 531, 344]}}, "conductivity_over_relaxation_time_1e18_per_ohm_m_s": {"300 K": [0.0082, 0.082, 0.82, 8.0], "600 K": [0.0079, 0.079, 0.79, 7.7], "900 K": [0.0073, 0.073, 0.73, 7.1]}, "conductivity_over_relaxation_time_by_axis_1e18_per_ohm_m_s": {"a": {"300 K": [0.024, 0.24, 2.4, 24], "600 K": [0.023, 0.23, 2.3, 23], "900 K": [0.022, 0.22, 2.2, 21]}, "b": {"300 K": [9.1e-05, 0.0009, 0.0089, 0.075], "600 K": [7.8e-05, 0.00078, 0.0078, 0.075], "900 K": [0.0001, 0.001, 0.01, 0.11]}, "c": {"300 K": [0.00021, 0.0021, 0.02, 0.13], "600 K": [0.00018, 0.0018, 0.018, 0.18], "900 K": [0.00026, 0.0026, 0.026, 0.3]}}, "fermi_level_below_the_valence_band_top_eV": {"300 K": [-0.17, -0.11, -0.05, 0.02], "600 K": [-0.38, -0.26, -0.13, 0.01], "900 K": [-0.59, -0.41, -0.23, -0.03]}, "conductivity_mass_in_electron_masses": {"300 K": [3.4, 3.4, 3.4, 3.5], "600 K": [3.6, 3.6, 3.6, 3.6], "900 K": [3.8, 3.8, 3.9, 4.0]}, "seebeck_mass_in_electron_masses": {"300 K": [6.5, 6.5, 6.3, 5.0], "600 K": [4.2, 4.2, 4.1, 3.5], "900 K": [3.2, 3.2, 3.2, 2.8]}, "highest_power_factor_over_relaxation_time_1e10_W_per_m_K2_s": {"300 K": 15, "600 K": 21, "900 K": 24}, "doping_at_that_power_factor_per_cm3": {"300 K": 6e+20, "600 K": 8e+20, "900 K": 1e+21}, "seebeck_coefficient_at_that_power_factor_microvolt_per_K": {"300 K": 184, "600 K": 189, "900 K": 188}, "gap_of_these_bands_eV": 3.27}, "ground_state": {"method": "r²SCAN", "program": "dft", "energy_above_hull_meV_per_atom": 10, "magnetic_order": "none"}, "notes_on_the_results": {"notes": ["The bands have a gap of 3.27 eV, against a gap of 3.27 eV without spin–orbit coupling.", "The sums count the calculated bands' states within 1.2 eV of the band edges, with BoltzTraP2's limit on the Fermi function's argument (fd._FD_XMAX) set to 60. For the second set, our script finds the mean squared velocity at each energy in bins of 0.005 meV, on up to eight randomly shifted k-meshes.", "BoltzTraP2 interpolated the bands from 467 k-points that symmetry leaves distinct, and misses further points near the edges by about 1 meV. The crystal's lattice planes lie up to 13.6 Å apart, so each k-point near a band edge was put on a line of 16 across the zone, at right angles to those planes. As a check, the sums were repeated with lines of half as many, and with a Fourier series that is smoother from one line to the next, each time with other random shifts. That changes the given tables of Seebeck coefficients and conductivities by 4% or less, with a coefficient's size taken as at least 86 μV/K and at most 500.", "The values without an axis are for grains of all orientations side by side. It can conduct under 5% as well along b and along c as it does at best, so the coefficient there is of little use."]}, "run_times": {"this_property": ["r²SCAN+SOC single point with band energies, 4 runs (22 atoms, 40 k-points): from 57 s (bands at 34 k-points) to 6.2 min (bands at 182 k-points) on 16 vCPUs, summing to 12 min.", "BoltzTraP2, band interpolation and Boltzmann transport, 3 runs (22 atoms, 42 bands): from 26 s (261 irreducible k-points) to 48 s (467 irreducible k-points) on 4 vCPUs (AMD EPYC), summing to 2.0 min.", "Together these used 3.3 vCPU-hours."]}}